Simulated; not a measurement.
{"formula": "Na2La(CO3)(PO4)", "space_group": "P2_1/m", "property": "relaxed structure and formation energy", "method": {"name": "r²SCAN", "program": "dft", "known_error": "On oxides and halides in our tests, it missed measured formation enthalpies by 0.07 eV per atom and volumes by 1% on average. Its competing phases and elements may have used any of our builds. Put on one zero, their energies agreed within 0.13 meV per atom in nine of ten, but about one magnetic run in fifty ended in another state."}, "notes": ["The hull is built from a list of measured and predicted phases of these elements, in the same method. Most of those were relaxed by a learned potential and then loosely by DFT, which in a few left the potential's cell as it was.", "A label such as O1 counts that element's sites, in the structure's order.", "Our list of phases has no other structure of this formula, so none was compared.", "The relaxed crystal is itself among the listed phases, one from the Materials Project.", "The gap in r²SCAN is typically 20 to 30% too narrow, by our tests."], "structure": {"cell": {"a": 5.199, "b": 7.08, "c": 9.427, "beta": 88.92}, "sites": [["Na", "4f", 0.2612, 0.0081, 0.1928], ["La", "2e", 0.2098, 0.25, 0.5909], ["C", "2e", 0.2277, 0.25, 0.8998], ["P", "2e", 0.7252, 0.25, 0.3983], ["O", "2e", 0.0088, 0.25, 0.8358], ["O", "2e", 0.246, 0.25, 0.0322], ["O", "2e", 0.4491, 0.25, 0.3448], ["O", "2e", 0.4318, 0.25, 0.8157], ["O", "2e", 0.7025, 0.25, 0.5641], ["O", "4f", 0.1167, 0.5751, 0.645]], "relaxed_in": "r²SCAN", "before_relaxation": {"source": "a calculated one from the Materials Project", "space_group": "P2_1/m", "cell": {"a": 5.293, "b": 7.186, "c": 9.467, "beta": 91.09}, "sites": [["Na", "4f", 0.2268, 0.0049, 0.2025], ["La", "2e", 0.236, 0.25, 0.615], ["C", "2e", 0.2704, 0.25, 0.9228], ["P", "2e", 0.7118, 0.25, 0.4093], ["O", "2e", 0.0491, 0.25, 0.8571], ["O", "2e", 0.294, 0.25, 0.0556], ["O", "2e", 0.4227, 0.25, 0.3767], ["O", "2e", 0.4685, 0.25, 0.839], ["O", "2e", 0.7386, 0.25, 0.5762], ["O", "4f", 0.1564, 0.5745, 0.6488]]}}, "values": {"formation_energy_eV_per_atom": -2.53, "energy_above_hull_meV_per_atom": 57, "cohesive_energy_eV_per_atom": 5.61, "band_gap_eV": 4.54, "gap_is_direct": true, "least_direct_gap_eV": 4.54, "density_g_per_cm3": 3.25, "volume_Å3_per_atom": 14.46, "magnetic_order": "none", "dimensions_of_bonding": 3, "is_polar": false, "nearest_neighbours_Å": {"C–O": 1.25, "P–O": 1.53, "Na–O": 2.29, "La–O": 2.4}, "neighbours": {"Na": "6 O (5 at 2.29 to 2.51 and 1 at 2.94 Å)", "La": "9 O (7 at 2.40 to 2.65 and 2 at 3.08 Å)", "C": "3 O (1 at 1.25, 1 at 1.30 and 1 at 1.31 Å)", "P": "4 O (1 at 1.53, 2 at 1.54 and 1 at 1.57 Å)", "O1 and O4": "1 C at 1.30 to 1.31 Å, 2 Na at 2.32 to 2.43 Å and 1 La at 2.43 to 2.52 Å", "O2": "1 C at 1.25 Å and 2 Na at 2.29 Å", "O3": "1 P at 1.53 Å, 2 Na at 2.45 Å and 1 La at 2.61 Å", "O5": "1 P at 1.57 Å, 2 La at 2.57 and 2.65 Å and 2 Na at 2.94 Å", "O6": "1 P at 1.54 Å, 2 La at 2.40 and 3.08 Å and 1 Na at 2.51 Å"}, "shortest_distances_of_other_pairs_Å": {"La–C": 2.91, "La–P": 3.13, "Na–C": 3.26, "Na–Na": 3.43, "Na–La": 3.65}, "lowest_mixture_of_other_formulas": [{"formula": "LaPO4", "space_group": "P2_1/c", "share_of_atoms": 0.5, "formation_energy_eV_per_atom": -3.298, "structure_is_from": "the Materials Project"}, {"formula": "Na2CO3", "space_group": "P2_1/c", "share_of_atoms": 0.5, "formation_energy_eV_per_atom": -1.877, "structure_is_by_analogy": true}], "energy_above_that_mixture_meV_per_atom": 57}, "notes_on_the_results": {"notes": ["DFT reaches this structure both by itself and after a learned potential has taken the relaxation's first steps. No distortion of lower symmetry was looked for, except any that an order of spins or orbitals brings, so the crystal may be unstable against one.", "Through its 6 O, Na shares faces with 1 Na and 1 La, edges with 1 Na and 2 La, and corners with 3 C and 3 P. Through its 9 O, La shares faces with 2 Na and 1 P, edges with 4 Na, 2 La, 1 C and 1 P, and corners with 2 La and 2 P. Through its 3 O, C shares an edge with 1 La, and corners with 6 Na. Through its 4 O, P shares a face with 1 La, an edge with 1 La, and corners with 6 Na and 2 La.", "The formation energy is relative to bcc Na, double hcp La, graphite, black P (measured enthalpies usually start from red P or else from white P, which lies higher) and O₂ molecules.", "No moments survive from a start with parallel spins.", "The band gap is direct, at Γ."]}, "run_times": {"relaxation_and_ground_state": ["The learned potential PET-MAD, first guess at the structure, which DFT may not use (24 atoms): 14 s on 4 vCPUs (Intel Xeon).", "r²SCAN single point, 3 runs (24 atoms): from 13 s (36 k-points, spin-polarised) to 31 s (120 k-points) on 4 vCPUs (Intel Xeon), summing to 60 s.", "r²SCAN relaxation, 2 runs (24 atoms): 22 s (24 k-points, 7 steps) and 23 s (36 k-points, 6 steps) on 4 vCPUs (Intel Xeon).", "r²SCAN single point with band energies, 2 runs (24 atoms, 36 k-points): 16 s (bands at 5 k-points) and 49 s (bands at 70 k-points) on 4 vCPUs (Intel Xeon).", "Together these used 12 vCPU-minutes."]}}